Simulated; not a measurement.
{"formula": "Na2In2B2P4O16(OH)2", "space_group": "P2_1/c", "property": "band gap", "method": {"name": "HSE06, without phonons or spin–orbit coupling, but for the values that name the coupling", "program": "dft"}, "notes": ["Coordinates of k are in the reciprocal axes of the conventional cell."], "caution": "The crystal's structure or ground state is in some doubt; see the notes after the results.", "structure": {"cell": {"a": 5.184, "b": 16.822, "c": 8.98, "beta": 121.25}, "sites": [["Na", "4e", 0.0221, 0.1618, 0.1641], ["In", "4e", 0.4771, 0.6598, 0.7992], ["H", "4e", 0.2708, 0.0289, 0.5205], ["B", "4e", 0.3516, 0.5242, 0.2432], ["P", "4e", 0.2328, 0.6689, 0.078], ["P", "4e", 0.2609, 0.0873, 0.9326], ["O", "4e", 0.0164, 0.6357, 0.6197], ["O", "4e", 0.0588, 0.1993, 0.5795], ["O", "4e", 0.1485, 0.5861, 0.1248], ["O", "4e", 0.1777, 0.0132, 0.8116], ["O", "4e", 0.3432, 0.7199, 0.2405], ["O", "4e", 0.3621, 0.0572, 0.1199], ["O", "4e", 0.4229, 0.0318, 0.6431], ["O", "4e", 0.4852, 0.6329, 0.5665], ["O", "4e", 0.4869, 0.6587, 0.0397]], "relaxed_in": "r²SCAN", "starting_structure": "a calculated one from the Materials Project"}, "values": {"band_gap_eV": 6.39, "gap_type": "direct", "valence_top_at": "Γ", "conduction_bottom_at": "Γ", "least_direct_gap_eV": 6.39, "band_gap_with_spin_orbit_eV": 6.39}, "ground_state": {"method": "r²SCAN", "program": "dft", "energy_above_hull_meV_per_atom": 0, "band_gap_eV": 5.18, "magnetic_order": "none"}, "notes_on_the_results": {"notes": ["The valence bands are as high at the zone-boundary point k = (0, 0.5, 0), to within 0.01 eV.", "Spin–orbit coupling doesn't change the gap in r²SCAN on this structure, and so is taken not to change HSE06's.", "The remaining notes are on the crystal's structure and ground state.", "Learned potentials relaxed some other structures of this formula and put them higher, and DFT didn't calculate them, so one may still be lower."], "on_the_method": {"known_error": "In our tests on 19 crystals other than halides to which it gave over 6 eV, HSE06 missed the measured gap, mostly an edge of absorption, by 0.65 eV on average, and was usually too narrow."}}, "run_times": {"this_property": ["HSE06 single point with band energies (60 atoms, 10 k-points, bands at 7 k-points): 80 s on 32 vCPUs (Intel Xeon).", "r²SCAN+SOC single point with band energies (60 atoms, 18 k-points, with a search for the band edges over many further k-points): 79 s on 16 vCPUs (Intel Xeon).", "Together these used 64 vCPU-minutes.", "Of these, the runs added for a study of the band edges with spin–orbit coupling (methods run: r²SCAN+SOC) used 21 vCPU-minutes.", "A calculation may also rest on runs that weren't added for it."]}}